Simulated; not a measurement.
{"formula": "Pu4C2Cl5", "space_group": "Immm", "property": "orbital make-up of the electronic states", "method": {"name": "r²SCAN, with Löwdin's projections of the states", "program": "our DFT code", "known_error": "In our tests on 61 crystals, our DFT code and VASP agreed within 0.05 eV on a centre and 1 point on a share nine times in ten, but another choice of orbitals often changes a share by 10 to 60% of itself, and typically moves a centre by 0.1 eV, or by 0.3 for an early metal's d and 0.7 for a metal's p."}, "notes": ["Our DFT code projects the states on free atoms' orbitals, made orthogonal by Löwdin's method, and our own script averages over energy, so counts and shares are approximate.", "A shell's centre is the mean energy of the middle 80% of its filled states, over all its element's atoms, and its marks are the means around their 10% and 90% points. Its count includes its share of the bonds, so a formally empty shell has one too.", "Energies are from the Fermi level, and states are counted down to −12 eV, or −17 for Pu 6d, C 2p and Cl 3p. A shell may have gaps between its marks, so its centre is a mean and needn't be a level. Weight in a distant band can pull a mark far out, and the centre too.", "In reality the 5f states of Pu are much changed by spin–orbit coupling and by correlation, which are left out, so their figures are only a rough guide.", "Densities of states are of both spins, and are converged to about 5%, except beside narrow peaks and in dips. Those at the Fermi level are averaged over about 0.1 eV, so beside a steep edge they take in its tail.", "The rest of the states lies in shells that aren't named, such as most elements' outer s, or in no orbital, as between the atoms. Most metals' empty p shells aren't projected on, so their neighbours' counts and shares take in part of that weight.", "The d shell of Pu is wide enough to take in part of the neighbours' states, so its weight in the filled states and at the Fermi level can be too high.", "The remaining notes are on the crystal's structure and ground state.", "A partly filled 5f shell has several states in r²SCAN, and a calculation can end in one that is up to 0.1 eV per atom above the lowest, with another gap and another ranking of the magnetic orders. In our tests, r²SCAN's volumes for metals with moments on plutonium ran from 6% too small to 10% too large.", "The ground state's moments on plutonium are the spins alone, without the orbital moments that spin–orbit coupling brings. The real moments on plutonium, and their order, may be quite different, and in many such metals they vanish.", "DFT can miss strong correlation in the 5f bands of plutonium, so the real states at the Fermi level may be quite different.", "Without a U, r²SCAN can turn an insulating oxide or halide with moments into a metal.", "r²SCAN can give a metal moments that are too large, or that the real one lacks, and can choose the wrong order."], "caution": "The crystal's structure or ground state is in some doubt; see the notes after the results.", "values": {"filled_shells": {"Pu 6d": {"electrons_per_atom": 1.6, "centre_eV": -4.27, "lower_mark_eV": -7.8, "upper_mark_eV": -0.6}, "Pu 5f": {"electrons_per_atom": 5.4, "centre_eV": -1.13, "lower_mark_eV": -2.2, "upper_mark_eV": -0.4}, "C 2p": {"electrons_per_atom": 3.0, "centre_eV": -4.02, "lower_mark_eV": null, "upper_mark_eV": -1.3}, "Cl 3p": {"electrons_per_atom": 5.2, "centre_eV": -5.82, "lower_mark_eV": -6.8, "upper_mark_eV": -4.9}}, "states_at_the_fermi_level_per_eV_per_atom": 0.47, "mean_states_per_eV_per_atom_in_ranges_from_the_fermi_level": {"−1.5 to 0 eV": 1.15, "−0.3 to 0 eV": 0.48, "0 to 0.3 eV": 0.83, "0 to 1.5 eV": 0.58}, "shares_at_the_fermi_level_percent": {"Pu 5f": 85, "Pu 6d": 11, "Cl 3p": 1, "C 2p": 1, "the rest": 2}, "states_at_the_fermi_level_per_eV_per_atom_of_its_element": {"Pu 6d": 0.14, "Pu 5f": 1.09, "C 2p": 0.029, "Cl 3p": 0.012}}, "structure": {"cell": {"a": 3.732, "b": 7.827, "c": 16.933}, "sites": [["Pu", "4g", 0, 0.2899, 0], ["Pu", "4i", 0, 0, 0.3231], ["C", "4i", 0, 0, 0.4584], ["Cl", "2b", 0, 0.5, 0.5], ["Cl", "8l", 0, 0.2237, 0.1665]], "relaxed_in": "r²SCAN", "starting_structure": "a calculated one from the Alexandria database"}, "ground_state": {"method": "r²SCAN", "program": "our DFT code", "energy_above_hull_meV_per_atom": 0, "magnetic_order": "ferrimagnetic"}, "notes_on_the_results": {"notes": ["Part of C 2p lies far down, among the s bands, which pull its lower mark down to −8.8 eV, so that isn't given as a value.", "Within 1.5 eV of the Fermi level the density of states, per eV and atom and averaged over about 0.1 eV, is highest (2.34) at −1.45 eV. It stays above half of that from −1.73 to −1.23 eV, which reaches beyond those 1.5 eV. Within 1.5 eV of the Fermi level it is lowest (0.23) at +1.00 eV.", "The remaining notes are on the crystal's structure and ground state.", "In its magnetic order, a distortion shifts atoms by up to 0.05 Å, which is averaged out in the structure that is given.", "Spin–orbit coupling takes the ground state's density of states at the Fermi level from 0.47 to 0.82 per eV per atom. So large a change may come from a sharp peak, and is then unreliable."]}, "run_times": {"this_property": ["Our DFT code, r²SCAN single point with density of states (11 atoms, 10×10×10 k-mesh, 18×18×18 k-mesh for the density of states, spin-polarised): 17 min on 16 vCPUs (Intel Xeon)."]}}